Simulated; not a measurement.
{"material": "AuAl2", "structure_type": "fluorite", "space_group": "Fm-3m (225)", "method": "Plane-wave PAW DFT, on a perfect, fully ordered crystal. r²SCAN, PBEsol and RPBE each relaxed it at 0 K within its space group, and searched its primitive cell for a lower electronic or magnetic state. Each keeps its own lattice. The main method is r²SCAN, whose lattice and moments any further method takes, with no such search. Spin–orbit coupling is left out unless it's named. Each film or square line is a flawless single crystal at 295 K, with the bulk's bands, and with walls that are assumed to scatter every electron diffusely. Grain boundaries, liners, surface states and confinement are left out, so the narrowest widths only show that model's limit. It's solved in the relaxation-time approximation, in which each state takes the transport time of the nearest patch of the Fermi surface in the bulk's full Boltzmann solution for scattering by phonons. A mean is over 192 evenly spread orientations, as for long grains in series.", "lab_check": "This model passed its lab check on elemental metals' films. With diffuse faces the main method differed from 16 measured rises in resistivity of thin single-crystal films, of 6 elemental metals and nearly all from one laboratory, by 39% on average (12 too low), where our limit for passing is 50%, and gave about half of the one magnet's. It differed from 12 less certain values by a factor of 1.5 on average. An earlier study of this model missed a stricter limit on more films. Lines are unchecked. No compound has a firm check.", "conventional_cell_by_method": {"r²SCAN": {"a_A": 6.0121}, "PBEsol": {"a_A": 6.0027}, "RPBE": {"a_A": 6.0996}}, "primitive_cell_in_r²SCAN": {"vectors_A": [[0.0, 3.0061, 3.0061], [3.0061, 0.0, 3.0061], [3.0061, 3.0061, 0.0]], "fractional_sites": [["Al", 0.25, 0.25, 0.25], ["Al", 0.75, 0.75, 0.75], ["Au", 0.0, 0.0, 0.0]]}, "largest_difference_from_a_fuller_solution_on_the_Cartesian_axes_at_5_to_20_nm_percent": {"r²SCAN": 1.7, "PBEsol": 1.7, "RPBE": 1.7, "r²SCAN with spin–orbit coupling": 1.1}, "widths_nm": [2, 3, 4, 5, 7, 10, 15, 20, 30, 50], "mean_resistivity_uohm_cm": {"r²SCAN": {"bulk": 5.92, "film": [26.9, 20.7, 17.4, 15.3, 12.8, 10.9, 9.25, 8.4, 7.54, 6.85], "line": [54.9, 38.9, 30.8, 25.9, 20.2, 15.9, 12.5, 10.8, 9.12, 7.77]}, "PBEsol": {"bulk": 5.74, "film": [26.4, 20.3, 17.1, 15.0, 12.6, 10.6, 9.02, 8.19, 7.34, 6.66], "line": [54.2, 38.3, 30.3, 25.5, 19.9, 15.6, 12.3, 10.6, 8.9, 7.56]}, "RPBE": {"bulk": 6.42, "film": [27.9, 21.5, 18.1, 16.0, 13.5, 11.4, 9.77, 8.92, 8.04, 7.35], "line": [56.2, 39.9, 31.6, 26.6, 20.9, 16.5, 13.1, 11.4, 9.63, 8.27]}, "r²SCAN with spin–orbit coupling": {"bulk": 6.84, "film": [30.8, 23.6, 19.9, 17.5, 14.6, 12.4, 10.6, 9.6, 8.64, 7.87], "line": [62.2, 44.0, 34.9, 29.3, 22.9, 18.1, 14.2, 12.3, 10.4, 8.88]}}, "least_and_most_of_the_orientations_tried_in_r²SCAN_uohm_cm": {"film": {"5 nm": [12.0, 17.8], "10 nm": [9.43, 11.9], "20 nm": [7.8, 8.82]}, "line": {"5 nm": [19.2, 28.7], "10 nm": [13.2, 17.2], "20 nm": [9.78, 11.3]}}, "by_top_face_in_r²SCAN_uohm_cm": {"(001), with the current along [110]": {"film": {"5 nm": 15.1, "10 nm": 11.1, "20 nm": 8.63}, "line": {"5 nm": 28.2, "10 nm": 16.8, "20 nm": 11.1}}, "(001), with the current at right angles to [110]": {"film": {"5 nm": 15.1, "10 nm": 11.1, "20 nm": 8.63}, "line": {"5 nm": 28.2, "10 nm": 16.8, "20 nm": 11.1}}, "(110), with the current along [1-10]": {"film": {"5 nm": 12.0, "10 nm": 9.43, "20 nm": 7.8}, "line": {"5 nm": 28.2, "10 nm": 16.8, "20 nm": 11.1}}, "(110), with the current at right angles to [1-10]": {"film": {"5 nm": 12.9, "10 nm": 9.84, "20 nm": 8.06}, "line": {"5 nm": 23.3, "10 nm": 15.2, "20 nm": 10.7}}, "(111), with the current along [10-1]": {"film": {"5 nm": 17.8, "10 nm": 11.8, "20 nm": 8.71}, "line": {"5 nm": 28.7, "10 nm": 17.2, "20 nm": 11.3}}, "(111), with the current at right angles to [10-1]": {"film": {"5 nm": 17.8, "10 nm": 11.8, "20 nm": 8.71}, "line": {"5 nm": 26.0, "10 nm": 15.8, "20 nm": 10.7}}}, "mean_resistivity_of_a_10_nm_line": {"range_across_methods_as_percent_of_their_mean": 15.0, "over_copper's_in_the_same_functional": {"r²SCAN": 1.96, "PBEsol": 1.95, "RPBE": 1.9, "r²SCAN with spin–orbit coupling": 2.22}}, "mean_resistivity_of_a_5_nm_line": {"range_across_methods_as_percent_of_their_mean": 14.0, "over_copper's_in_the_same_functional": {"r²SCAN": 1.78, "PBEsol": 1.77, "RPBE": 1.73, "r²SCAN with spin–orbit coupling": 2.02}}, "run_times": ["r²SCAN relaxation of the crystal, with a search for lower electronic states, in the DFT code (3 atoms): 18 s on 16 vCPUs (AMD EPYC).", "PBEsol relaxation of the crystal, with a search for lower electronic states, in the DFT code (3 atoms): 10 s on 32 vCPUs (AMD EPYC).", "RPBE relaxation of the crystal, with a search for lower electronic states, in the DFT code (3 atoms): 10 s on 32 vCPUs (AMD EPYC).", "r²SCAN phonons and phonon-limited resistivity, in the DFT code (3 atoms): 95 s on 32 vCPUs (AMD EPYC).", "PBEsol phonons and phonon-limited resistivity, in the DFT code (3 atoms): 76 s on 32 vCPUs (AMD EPYC).", "RPBE phonons and phonon-limited resistivity, in the DFT code (3 atoms): 77 s on 32 vCPUs (AMD EPYC).", "r²SCAN with spin–orbit coupling phonons and phonon-limited resistivity, in the DFT code (3 atoms): 335 s on 32 vCPUs (AMD EPYC)."]}